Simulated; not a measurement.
{"formula": "Mg3BN3", "space_group": "P6_3/m", "property": "lattice thermal conductivity", "of": {"temperature_K": 600}, "method": {"name": "the phonons' Boltzmann equation with three-phonon, four-phonon and isotope scattering, and wave-like tunnelling between branches, on forces from r²SCAN", "program": "The DFT code, phono3py 4.13 and FourPhonon 1.3, with our own scripts for the force constants", "known_error": "In our test of r²SCAN near 300 K on 44 crystals that are bonded in three dimensions, it lay typically 13% above single crystals' measured values and 50% above polycrystals', and one in ten was off by a factor of 2."}, "notes": ["The crystal is taken as perfectly ordered, and any mixing of its elements on one kind of site, as in a solid solution, would usually lower the conductivity, and greatly if their masses differ widely.", "The conductivity is a mean over directions, for the perfect lattice as it is at 0 K, whether or not that survives to this temperature.", "The force constants were fitted to the forces in 86 randomly displaced supercells, with Born charges found by perturbation theory with r²SCAN.", "The strongest bonds set the cubic forces' share, which says little of a loosely held atom.", "The carriers' medians are weighted by the heat that each mode carries, and that of the free path needn't be the product of the other two. These medians follow whichever modes still carry the heat, so more scattering can raise them.", "Branches are counted from the lowest at each wavevector.", "The phonons' mesh has 539 wavevectors, and a listed mode's share of the heat is that of all its equivalent wavevectors together. The modes nearest Γ also stand for the longer waves that the mesh misses, so their shares, and those of the lowest frequencies, depend on the mesh.", "Tunnelling between branches is in the conductivity, and is left out of the shares of the heat and of the medians.", "Wavevectors q are in the reciprocal axes of the conventional cell.", "The remaining notes are on the crystal's structure and ground state.", "The gap in r²SCAN is typically 20 to 30% too narrow, by our tests."], "values": {"conductivity_W_per_m_K": 6.6, "conductivity_by_axis_W_per_m_K": {"a": 6.7, "b": 6.7, "c": 6.3}, "isotopically_pure_conductivity_W_per_m_K": 6.7, "conductivity_in_100_nm_grains_W_per_m_K": 5.0, "conductivity_by_axis_within_one_100_nm_grain_W_per_m_K": {"a": 5.2, "b": 5.2, "c": 4.7}, "frequency_below_which_heat_is_carried_in_100_nm_grains_cm-1": {"50%": 146, "90%": 329}, "percent_of_heat_by_the_lowest_three_branches_in_100_nm_grains": 73, "lattice_thermal_diffusivity_mm2_per_s": 1.8, "isochoric_heat_capacity_MJ_per_m3_K": 3.6, "heat_carriers": {"median_free_path_nm": 18, "median_speed_km_per_s": 5.5, "median_lifetime_ps": 3.6, "percent_of_heat_capacity_that_carries_half_the_heat": 0.64}, "frequency_below_which_heat_is_carried_cm-1": {"50%": 109, "90%": 289}, "percent_of_heat_by_frequency_cm-1": {"0 to 50": 8, "50 to 100": 32, "100 to 150": 25, "150 to 200": 14, "200 to 250": 7, "250 to 300": 6, "300 to 350": 3, "350 to 400": 2, "over 400": 4}, "percent_of_heat_by_branch": {"1": 26, "2": 32, "3": 22, "4": 1, "5": 1, "6": 3, "7 to 42": 15}, "modes_that_carry_the_most_heat": [{"branch": 1, "at": "q = (1/7, 0, 0)", "equivalent_wavevectors": 6, "frequency_cm-1": 52, "speed_km_per_s": 5.7, "lifetime_ps": 27, "percent_of_heat": 9.3}, {"branch": 3, "at": "q = (1/7, 0, 1/11)", "equivalent_wavevectors": 12, "frequency_cm-1": 110, "speed_km_per_s": 9.3, "lifetime_ps": 4.5, "percent_of_heat": 6.9}, {"branch": 3, "at": "q = (1/7, 0, 0)", "equivalent_wavevectors": 6, "frequency_cm-1": 90, "speed_km_per_s": 9.7, "lifetime_ps": 4.5, "percent_of_heat": 4.6}, {"branch": 2, "at": "q = (1/7, 0, 1/11)", "equivalent_wavevectors": 12, "frequency_cm-1": 68, "speed_km_per_s": 5.8, "lifetime_ps": 7.1, "percent_of_heat": 4.2}, {"branch": 2, "at": "q = (0, 0, 1/11)", "equivalent_wavevectors": 2, "frequency_cm-1": 39, "speed_km_per_s": 5.7, "lifetime_ps": 44, "percent_of_heat": 3.8}, {"branch": 1, "at": "q = (0, 0, 1/11)", "equivalent_wavevectors": 2, "frequency_cm-1": 39, "speed_km_per_s": 5.7, "lifetime_ps": 44, "percent_of_heat": 3.8}, {"branch": 2, "at": "q = (1/7, 0, 0)", "equivalent_wavevectors": 6, "frequency_cm-1": 57, "speed_km_per_s": 6.0, "lifetime_ps": 9.1, "percent_of_heat": 3.6}, {"branch": 2, "at": "q = (1/7, 0, 2/11)", "equivalent_wavevectors": 12, "frequency_cm-1": 94, "speed_km_per_s": 5.5, "lifetime_ps": 5.4, "percent_of_heat": 2.2}], "heat_capacity_weighted_anharmonic_linewidth_percent_of_frequency": 2.7, "cubic_forces_at_classical_thermal_displacements_percent_of_harmonic": 18, "four_phonon_percent_of_heat_carrying_phonons_scattering": 9, "tunnelling_percent_of_conductivity": 10}, "structure": {"cell": {"a": 6.036, "c": 4.474}, "sites": [["Mg", "6h", 0.3537, 0.0777, 0.25], ["B", "2c", "1/3", "2/3", 0.25], ["N", "6h", 0.0981, 0.6915, 0.25]], "relaxed_in": "r²SCAN", "starting_structure": "a calculated one from the Alexandria database"}, "ground_state": {"method": "r²SCAN", "program": "dft", "energy_above_hull_meV_per_atom": 40, "magnetic_order": "none"}, "notes_on_the_results": {"notes": ["The conductivity would be 10% higher without four-phonon scattering, and unchanged in the relaxation-time approximation.", "Our own correction for the longest sound waves, which phono3py's mesh samples poorly, gives 14% of the conductivity.", "The grains' walls are taken to scatter every phonon. The conductivity in grains includes 0.69 W/(m K) of tunnelling, which was calculated again with the walls' scattering added to the modes' widths. The values by axis within one grain include tunnelling.", "Tunnelling isn't calculated again for the mean values without four-phonon scattering and with one isotope of each element, but is held at 0.69 W/(m K).", "By the fitted force constants, the lowest optical mode at Γ is 234 cm⁻¹, moving the atoms mostly along c, with 99% of its kinetic energy on Mg; and the lowest mode of the waves that double the cell, at M, is 153 cm⁻¹, moving the atoms mostly perpendicular to c, with 65% of its kinetic energy on Mg and 28% on N. A mode can be low because its atoms are heavy, so these shares needn't show which atom is held most loosely.", "A separate calculation of its harmonic spectrum, by frozen waves, found no imaginary mode at its own wavevectors.", "The remaining notes are on the crystal's structure and ground state.", "Another structure of this formula, a measured one (COD 1511235) in space group P6_3/mmc, lies 24 meV per atom below the crystal."]}, "run_times": {"this_property": ["Drawing of randomly displaced supercells: 2 s on 4 vCPUs (Intel Xeon).", "r²SCAN single point, 56 runs: from 9 s (42 atoms, 6 k-points) to 20 s (56 atoms, 2×2×2 k-mesh) on 4 vCPUs (AMD EPYC), summing to 14 min.", "r²SCAN single point, 34 runs: from 6 s to 11 s (both of those: 70 atoms, 2×2×2 k-mesh) on 16 vCPUs (AMD EPYC), summing to 4.9 min.", "r²SCAN DFPT permittivity and Born charges with their ground state (14 atoms, 80 k-points, further k-points of its own for the field's response): 9 s on 16 vCPUs (AMD EPYC).", "phono3py and FourPhonon, phonon Boltzmann transport with three-phonon scattering and randomly sampled four-phonon processes, after a fit of force constants to given forces (14 atoms, 539 three-phonon q-points): 2.9 min on 16 vCPUs (AMD EPYC).", "Together these used 3.0 vCPU-hours."]}}